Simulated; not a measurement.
{"formula": "Zn3SeS2", "space_group": "Cc", "property": "point defect", "of": {"defect": "Se vacancy"}, "method": {"name": "r²SCAN supercell at one k-point, searched from several starting structures in PBEsol, corrected for its size, and set against HSE06's band edges", "program": "VASP 6.6.1, with our DFT code for the band edges and the permittivity, and pydefect 0.10.1 for the correction", "known_error": "Seven anion vacancies' levels were 0.6 eV from measured ones on average; formation energies were 0.5 eV off for Schottky and Frenkel pairs, nearly all in halides, and a like calculation of neutral oxygen vacancies was 0.8 eV off."}, "notes": ["The remaining notes are on the crystal's structure and ground state.", "The gap in r²SCAN is typically 20 to 30% too narrow, by our tests."], "caution": "Some of these results are doubtful; see the notes after them.", "structure": {"cell": {"a": 6.712, "b": 11.63, "c": 6.71, "beta": 109.46}, "sites": [["Zn", "4a", 0, 0.0828, 0], ["Zn", "4a", 0.0152, 0.2437, 0.5009], ["Zn", "4a", 0.0183, 0.4102, 0.0132], ["Se", "4a", 0.386, 0.0848, 0.1288], ["S", "4a", 0.3857, 0.2524, 0.6301], ["S", "4a", 0.3865, 0.417, 0.1297]], "relaxed_in": "r²SCAN", "starting_structure": "a calculated one from the Alexandria database"}, "values": {"host_band_gap_eV": 2.98, "stable_charges": [2, 0, -2], "further_charges_may_be_stable": true, "transition_levels": [{"charges": "+2/0", "above_valence_band_eV": 1.55, "below_conduction_band_eV": 1.43}, {"charges": "0/-2", "above_valence_band_eV": 2.57, "below_conduction_band_eV": 0.42}], "formation_energy_with_fermi_level_at_valence_band_top_eV": {"+2": -0.82, "+1": 1.13, "0": 2.29, "-1": 4.93, "-2": 7.42}, "formation_energy_with_fermi_level_in_mid_gap_eV": 2.16, "growth_for_these_energies": {"favours_the_defect": "most", "chemical_potentials_from_elements_at_0_K_eV": {"Se": -1.7}, "in_equilibrium_with": ["the phases into which the crystal would decompose, in its place", "elemental Zn", "solid ZnSe from the Materials Project"]}, "opposite_growth": {"chemical_potentials_from_elements_at_0_K_eV": {"Se": 0.0}, "in_equilibrium_with": ["the phases into which the crystal would decompose, in its place", "elemental Se"], "adds_to_formation_energy_eV": 1.7}, "capture_of_a_carrier": {"charge_before": 1, "captures": "electron", "zero_phonon_line_eV": 1.83, "relaxation_energy_eV": 1.17, "mean_phonon_energy_meV": 14, "huang_rhys_factor": 85.6, "classical_barrier_to_nonradiative_capture_eV": 0.09, "emission_peak_if_radiative_eV": 0.66, "emission_width_at_300_K_eV": 0.59}}, "ground_state": {"method": "r²SCAN", "program": "our DFT code", "energy_above_hull_meV_per_atom": 6, "magnetic_order": "none"}, "notes_on_the_results": {"notes": ["Charges from +2 to −2 were calculated, in a supercell of 48 atoms whose images lie 10.3 Å apart. There, at one mean-value k-point, away from Γ, VASP relaxed 13 defect structures with PBEsol, and then, with r²SCAN, the best at each charge that the defect held. A relaxation stops, often at its first step in the second functional, once it is predicted to gain under 4 meV more in the first or 8 meV in the second, and that gain is counted. One that runs out of steps may have up to 50 meV left. The size correction (after Kumagai and Oba) uses a static permittivity of 8.9.", "Aligned by the mean electrostatic potential, HSE06's valence-band top lies 0.40 eV below r²SCAN's, and its conduction-band bottom 0.21 eV above r²SCAN's, whose gap is 2.37 eV with the supercell's settings. Unless it is said below, a deep level stays put while those edges move, so its depth changes by that edge's shift.", "The level (+2/0) takes more than one electron at once (negative U), and there the charge +1 lies 0.40 eV higher. The level (0/−2) takes more than one electron at once, but there the charge −1 lies 0.08 eV higher, so near that a negative U isn't shown.", "At a charge of +2, its 4 nearest Zn (at first 2.44 Å away) move about 0.55 Å outwards. At a charge of 0, its 4 nearest Zn (at first 2.44 Å away) move by up to 0.4 Å outwards and 0.7 Å inwards. At a charge of −2, its 4 nearest Zn (at first 2.44 Å away) move by 0.4 to 0.6 Å inwards.", "These energies put the crystal 6 meV per atom above its competing phases of other formulas, which is within the functional's error, so it is taken as level with them, which narrows the chemical potentials' range or fixes them.", "At a charge of +1 the defect can capture an electron from the conduction-band bottom, which frees 1.83 eV. The atoms then move, by 7.6 amu^½ Å in mass-weighted distance, and give 1.17 eV to phonons, so the emission peaks at 0.66 eV. Of that relaxation, 0.12 eV is the correction for the cell's size, mostly for the ions' polarisation beyond it. The motion and its forces are only those within the cell. By the forces that set off that motion, the phonons' mean energy is 14 meV, and so the Huang–Rhys factor is 86. That makes the band 0.30 eV wide at half its height in the cold, and 0.59 eV at 300 K. The two states' parabolas cross 0.09 eV up, which is the classical barrier to capture without light. Any error in HSE06's gap passes into these energies. This capture is at the level (+1/0), 1.16 eV above the valence-band top and 1.83 eV below the conduction-band bottom. That isn't among the levels above, since the state at a charge of +1 misses being stable by 0.40 eV where it comes nearest. In that state, with one unpaired electron and 41% of the atoms' spin on two Zn, its 4 nearest Zn (at first 2.44 Å away) move by up to 0.4 Å outwards and 0.1 Å inwards. Stiff modes rule the phonons' mean energy, so the Huang–Rhys factor is a lower bound. In our tests in GaN, this method's emission peaks were 0.15 to 0.9 eV too low.", "With the Fermi level less than 0.41 eV above the valence-band top its energy is below zero, so it would form until it had pushed the Fermi level back.", "HSE06 often makes so wide a gap too narrow, by a few tenths of an eV or, in the widest, by over 2 eV, so levels may lie further from one edge or both than is given, and one just inside the true gap may be missed. The edges' error also passes into the formation energies of charged states, and of those with a shallow or localised carrier."]}, "run_times": {"this_property": ["Our DFT code, r²SCAN single point (12 atoms, 36 k-points): 7 s on 4 vCPUs (Intel Xeon 6975P-C).", "Our DFT code, HSE06 single point with band energies (12 atoms, 36 k-points, bands at 1 k-point): 80 s on 16 vCPUs (AMD EPYC).", "Our DFT code, r²SCAN single point with band energies (12 atoms, 100 k-points, bands at 4 k-points): 27 s on 4 vCPUs (AMD EPYC).", "Our DFT code, r²SCAN DFPT Γ-point phonons, permittivity and Born charges with their ground state (12 atoms, 4×4×4 k-mesh, further k-points of its own for the field's response): 79 s on 16 vCPUs (AMD EPYC).", "pydefect, finite-size charge corrections, 15 runs: 2 to 3 s each on 4 vCPUs, summing to 32 s.", "Its runs, timed or not, include those on the perfect crystal, and any on an element, but not those behind its hull of competing phases."]}}